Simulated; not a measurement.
{"formula": "Ca3Cu8Sn4", "space_group": "P6_3mc", "property": "plasma frequency and Fermi velocity", "method": {"name": "r²SCAN", "program": "The DFT code and BoltzTraP2 26.3.1", "known_error": "In our tests on 28 metals, its plasma frequencies missed the measured ones by 13% in the median and were mostly too high, most of all in the magnets Fe and FeSn, at 1.7 and 2.6 times the measured."}, "notes": ["BoltzTraP2 interpolated the bands from 1530 irreducible k-points. The sums over the Fermi surface are at 300 K, without spin–orbit coupling. The plasma frequency is Drude's, unscreened. All electrons are taken to have one mean free path λ, which isn't calculated. Correlations that make electrons heavier are left out."], "values": {"plasma_frequency_eV": 2.46, "rms_fermi_velocity_1e5_m_per_s": 3.41, "resistivity_times_mean_free_path_1e-16_ohm_m2": 30.2, "lowest_plasma_frequency_eV": 2.3, "highest_plasma_frequency_eV": 2.54, "resistivity_times_mean_free_path_along_best_axis_1e-16_ohm_m2": 29.2, "resistivity_times_mean_free_path_along_worst_axis_1e-16_ohm_m2": 32.5}, "structure": {"cell": {"a": 9.098, "c": 7.667}, "sites": [["Ca", "6c", 0.4755, 0.5245, 0], ["Cu", "2a", 0, 0, 0.2232], ["Cu", "2b", "1/3", "2/3", 0.3352], ["Cu", "6c", 0.101, 0.899, 0.9752], ["Cu", "6c", 0.1626, 0.8374, 0.6664], ["Sn", "2b", "1/3", "2/3", 0.6926], ["Sn", "6c", 0.1685, 0.8315, 0.2927]], "relaxed_in": "r²SCAN", "starting_structure": "a calculated one from the Materials Project"}, "ground_state": {"method": "r²SCAN", "program": "dft", "energy_above_hull_meV_per_atom": 5, "magnetic_order": "none"}, "notes_on_the_results": {"notes": ["The plasma frequency is 2.54 eV in the ab plane and 2.30 along c, with a root mean square of 2.46. On their own k-mesh, these sums have 0.36 states per eV and atom at the Fermi level.", "The resistivity times λ is 29.2 × 10⁻¹⁶ Ω m² in the ab plane and 32.5 along c, with a harmonic mean of 30.2."]}, "run_times": {"this_property": ["r²SCAN single point with band energies, 15 runs (30 atoms, 5×5×5 k-mesh): from 35 s (bands at 20 k-points) to 5.0 min (bands at 382 k-points) on 16 vCPUs (AMD EPYC), summing to 51 min.", "BoltzTraP2, band interpolation and Boltzmann transport, 6 runs (30 atoms, 8 bands): from 4 s (20 irreducible k-points) to 27 s (1,530 irreducible k-points) on 4 vCPUs (AMD EPYC), summing to 51 s.", "Together these used 14 vCPU-hours."]}}